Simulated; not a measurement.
{"series": "decomposition of an adsorbed fragment, as the site changes (reaction: SiH₂Cl* → SiH₂* + Cl*; crystal: Ge; face: (001)-2×1; cover of the other sites: none; other atom's group: Cl)", "what_changes": "the site", "about": "These values are gathered from the members' own records, and the series may have further members that aren't given here. A pair of members is compared in the methods that have both. The methods disagree on it if two put it in opposite orders, each by more than any stated margin, and it's otherwise too close to tell if one is within that margin. Signs are counted likewise. A percentage is null where the mean size is within the margin. Agreement between methods doesn't show that they're right.", "quantities": [{"quantity": "the barrier from the lowest earlier minimum on the surface to the saddle, in eV", "methods_and_checks": ["Plane-wave PAW DFT on slabs in the DFT code, with no zero-point terms. A learned potential proposed the structures, r²SCAN+rVV10 converged them, and any other method is a single point on those. This sort of step missed our check against measurements. Against a barrier that we estimated from the measured lifetime of SiH₃ on Si(001) and an assumed prefactor, with zero-point terms added and the lowest of our mechanisms, r²SCAN+rVV10 was 0.34 eV too low (36% of its size). On the same structures the error was 0.34 eV (37%) in HSE06-D3(BJ), 0.53 eV (56%) in rev-vdW-DF2, 0.40 eV (43%) in RPBE. RPBE has no dispersion term, so can put a state that dispersion binds, as it does a large adsorbed molecule, far too high. The methods' agreement is therefore also counted without it."], "members": [{"member": "at neighbouring atoms of two dimers in one row (Ge–SiH₂Cl and Ge–Cl)", "r²SCAN+rVV10": 0.77, "HSE06-D3(BJ)": 0.77, "rev-vdW-DF2": 0.68, "RPBE": 0.8}, {"member": "at the two atoms of one dimer (Ge–SiH₂Cl and Ge–Cl)", "note": "Its own record lists a doubt.", "r²SCAN+rVV10": 1.39, "HSE06-D3(BJ)": 1.57, "rev-vdW-DF2": 1.18, "RPBE": 1.45}], "agreement": {"margin": 0.03, "all methods but RPBE": {"on_each_member's_sign": {"agree": 2, "disagree": 0}, "on_each_pair's_order": {"agree": 1, "disagree": 0}}, "all methods": {"on_each_member's_sign": {"agree": 2, "disagree": 0}, "on_each_pair's_order": {"agree": 1, "disagree": 0}}, "HSE06-D3(BJ) against r²SCAN+rVV10": {"on_each_member's_sign": {"agree": 2, "disagree": 0}, "on_each_pair's_order": {"agree": 1, "disagree": 0}, "mean_difference": 0.09, "mean_absolute_difference_as_percent_of_the_mean_size": 8.3, "mean_absolute_difference_in_changes_between_members_as_percent_of_their_mean_size": 29.0}, "rev-vdW-DF2 against r²SCAN+rVV10": {"on_each_member's_sign": {"agree": 2, "disagree": 0}, "on_each_pair's_order": {"agree": 1, "disagree": 0}, "mean_difference": -0.15, "mean_absolute_difference_as_percent_of_the_mean_size": 13.9, "mean_absolute_difference_in_changes_between_members_as_percent_of_their_mean_size": 19.4}, "RPBE against r²SCAN+rVV10": {"on_each_member's_sign": {"agree": 2, "disagree": 0}, "on_each_pair's_order": {"agree": 1, "disagree": 0}, "mean_difference": 0.045, "mean_absolute_difference_as_percent_of_the_mean_size": 4.2, "mean_absolute_difference_in_changes_between_members_as_percent_of_their_mean_size": 4.8}}}, {"quantity": "the largest rise on the whole way from the reactants to the products, any desorption included, in eV", "methods_and_checks": ["Plane-wave PAW DFT on slabs in the DFT code, with no zero-point terms. A learned potential proposed the structures, r²SCAN+rVV10 converged them, and any other method is a single point on those. This sort of step missed our check against measurements. Against a barrier that we estimated from the measured lifetime of SiH₃ on Si(001) and an assumed prefactor, with zero-point terms added and the lowest of our mechanisms, r²SCAN+rVV10 was 0.34 eV too low (36% of its size). On the same structures the error was 0.34 eV (37%) in HSE06-D3(BJ), 0.53 eV (56%) in rev-vdW-DF2, 0.40 eV (43%) in RPBE. RPBE has no dispersion term, so can put a state that dispersion binds, as it does a large adsorbed molecule, far too high. The methods' agreement is therefore also counted without it."], "members": [{"member": "at neighbouring atoms of two dimers in one row (Ge–SiH₂Cl and Ge–Cl)", "r²SCAN+rVV10": 0.77, "HSE06-D3(BJ)": 0.77, "rev-vdW-DF2": 0.68, "RPBE": 0.8}, {"member": "at the two atoms of one dimer (Ge–SiH₂Cl and Ge–Cl)", "note": "Its own record lists a doubt.", "r²SCAN+rVV10": 1.39, "HSE06-D3(BJ)": 1.57, "rev-vdW-DF2": 1.18, "RPBE": 1.45}], "agreement": {"margin": 0.03, "all methods but RPBE": {"on_each_member's_sign": {"agree": 2, "disagree": 0}, "on_each_pair's_order": {"agree": 1, "disagree": 0}}, "all methods": {"on_each_member's_sign": {"agree": 2, "disagree": 0}, "on_each_pair's_order": {"agree": 1, "disagree": 0}}, "HSE06-D3(BJ) against r²SCAN+rVV10": {"on_each_member's_sign": {"agree": 2, "disagree": 0}, "on_each_pair's_order": {"agree": 1, "disagree": 0}, "mean_difference": 0.09, "mean_absolute_difference_as_percent_of_the_mean_size": 8.3, "mean_absolute_difference_in_changes_between_members_as_percent_of_their_mean_size": 29.0}, "rev-vdW-DF2 against r²SCAN+rVV10": {"on_each_member's_sign": {"agree": 2, "disagree": 0}, "on_each_pair's_order": {"agree": 1, "disagree": 0}, "mean_difference": -0.15, "mean_absolute_difference_as_percent_of_the_mean_size": 13.9, "mean_absolute_difference_in_changes_between_members_as_percent_of_their_mean_size": 19.4}, "RPBE against r²SCAN+rVV10": {"on_each_member's_sign": {"agree": 2, "disagree": 0}, "on_each_pair's_order": {"agree": 1, "disagree": 0}, "mean_difference": 0.045, "mean_absolute_difference_as_percent_of_the_mean_size": 4.2, "mean_absolute_difference_in_changes_between_members_as_percent_of_their_mean_size": 4.8}}}, {"quantity": "the reaction energy, in eV", "methods_and_checks": ["Plane-wave PAW DFT on slabs in the DFT code, with no zero-point terms. A learned potential proposed the structures, r²SCAN+rVV10 converged them, and any other method is a single point on those. This sort of step missed our check against measurements. Against a barrier that we estimated from the measured lifetime of SiH₃ on Si(001) and an assumed prefactor, with zero-point terms added and the lowest of our mechanisms, r²SCAN+rVV10 was 0.34 eV too low (36% of its size). On the same structures the error was 0.34 eV (37%) in HSE06-D3(BJ), 0.53 eV (56%) in rev-vdW-DF2, 0.40 eV (43%) in RPBE. RPBE has no dispersion term, so can put a state that dispersion binds, as it does a large adsorbed molecule, far too high. The methods' agreement is therefore also counted without it."], "members": [{"member": "at neighbouring atoms of two dimers in one row (Ge–SiH₂Cl and Ge–Cl)", "r²SCAN+rVV10": 0.1, "HSE06-D3(BJ)": 0.17, "rev-vdW-DF2": 0.18, "RPBE": 0.21}, {"member": "at the two atoms of one dimer (Ge–SiH₂Cl and Ge–Cl)", "note": "Its own record lists a doubt.", "r²SCAN+rVV10": 0.02, "HSE06-D3(BJ)": 0.08, "rev-vdW-DF2": 0.14, "RPBE": 0.15}], "agreement": {"margin": 0.03, "all methods but RPBE": {"on_each_member's_sign": {"agree": 1, "disagree": 0, "too_close_to_tell": 1}, "on_each_pair's_order": {"agree": 1, "disagree": 0}}, "all methods": {"on_each_member's_sign": {"agree": 1, "disagree": 0, "too_close_to_tell": 1}, "on_each_pair's_order": {"agree": 1, "disagree": 0}}, "HSE06-D3(BJ) against r²SCAN+rVV10": {"on_each_member's_sign": {"agree": 1, "disagree": 0, "too_close_to_tell": 1}, "on_each_pair's_order": {"agree": 1, "disagree": 0}, "mean_difference": 0.065, "mean_absolute_difference_as_percent_of_the_mean_size": 108.3, "mean_absolute_difference_in_changes_between_members_as_percent_of_their_mean_size": 12.5}, "rev-vdW-DF2 against r²SCAN+rVV10": {"on_each_member's_sign": {"agree": 1, "disagree": 0, "too_close_to_tell": 1}, "on_each_pair's_order": {"agree": 1, "disagree": 0}, "mean_difference": 0.1, "mean_absolute_difference_as_percent_of_the_mean_size": 166.7, "mean_absolute_difference_in_changes_between_members_as_percent_of_their_mean_size": 50.0}, "RPBE against r²SCAN+rVV10": {"on_each_member's_sign": {"agree": 1, "disagree": 0, "too_close_to_tell": 1}, "on_each_pair's_order": {"agree": 1, "disagree": 0}, "mean_difference": 0.12, "mean_absolute_difference_as_percent_of_the_mean_size": 200.0, "mean_absolute_difference_in_changes_between_members_as_percent_of_their_mean_size": 25.0}}}]}